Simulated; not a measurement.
{"formula": "CsZnRhF6", "space_group": "Imma", "property": "electric field gradients and quadrupole couplings", "method": {"name": "r²SCAN", "program": "dft", "known_error": "In our tests on 74 crystals, 83 quadrupole couplings of various elements lay typically 10% from the measured ones, and within 25% four times in five, though small ones can be far off."}, "notes": ["The gradients are for atoms at rest. Vzz is the tensor's principal value of largest size. A coupling is the size of eQVzz/h, for the isotope's tabulated quadrupole moment Q (Stone, IAEA, INDC(NDS)-0833, 2021). A site's number counts its element's sites in the structure's order.", "The remaining notes are on the crystal's structure and ground state.", "In our tests on compounds of Rh, Ir, Pd, Pt or Au with oxygen or a halogen, the gap in r²SCAN was typically 30 to 50% narrower than HSE06's, which may itself be too wide."], "values": {"sites": {"Cs": {"Vzz_1e21_V_per_m2": 1.67, "asymmetry": 0.3, "isotope": "133Cs", "quadrupole_coupling_size_MHz": 0.139, "highest_NQR_line_MHz": 0.029}, "Zn": {"Vzz_1e21_V_per_m2": -3.8, "asymmetry": 0.04, "Vzz_axis": "towards a neighbouring F", "isotope": "67Zn", "quadrupole_coupling_size_MHz": 11.2, "highest_NQR_line_MHz": 3.36}, "Rh": {"Vzz_1e21_V_per_m2": 6.2, "asymmetry": 0.03}, "F1": {"Vzz_1e21_V_per_m2": 16.2, "asymmetry": 0.68}, "F2": {"Vzz_1e21_V_per_m2": 9.05, "asymmetry": 0.33}, "F3": {"Vzz_1e21_V_per_m2": 15.2, "asymmetry": 0.27}}}, "structure": {"cell": {"a": 7.321, "b": 7.357, "c": 10.574}, "sites": [["Cs", "4e", 0, 0.25, 0.6383], ["Zn", "4a", 0, 0, 0], ["Rh", "4c", 0.25, 0.25, 0.25], ["F", "4e", 0, 0.25, 0.3244], ["F", "4e", 0, 0.25, 0.9349], ["F", "16j", 0.2013, 0.0526, 0.128]], "relaxed_in": "r²SCAN", "starting_structure": "a calculated one from the Alexandria database"}, "ground_state": {"method": "r²SCAN", "program": "dft", "energy_above_hull_meV_per_atom": 0, "magnetic_order": "none"}, "notes_on_the_results": {"notes": ["Among the atoms of Zn, Vzz lies along 2 different directions."]}, "run_times": {"this_property": ["r²SCAN single point with electric field gradients (18 atoms, 5×5×5 k-mesh): 12 s on 4 vCPUs (AMD EPYC)."]}}